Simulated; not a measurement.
{"formula": "Tl3Ca2Cl7", "space_group": "Cmmm", "property": "relaxed structure and formation energy", "method": {"name": "r²SCAN+rVV10", "program": "our DFT code"}, "notes": ["A learned potential took the relaxation's first steps, and DFT finished it. No distortion of lower symmetry was looked for, except any that an order of spins or orbitals brings, so the crystal may be unstable against one.", "The values with spin–orbit coupling rest on a further run, with no atom moved. All the others leave it out. In our tests on six compounds, our DFT code and VASP differed by 0.01 eV per atom on average in the coupling's effect on the formation energy.", "The hull is built from a list of measured and predicted phases of these elements, in the same method. Most of those were relaxed by a learned potential and then loosely by DFT, which in a few left the potential's cell as it was.", "Without spin–orbit coupling, which lowers free atoms of Tl, Pb, Bi and Po, the cohesive energy is too high.", "A label such as Tl1 counts that element's sites, in the structure's order.", "The formation energy is relative to hcp Tl, fcc Ca and Cl₂ molecules.", "Our list of phases has no other structure of this formula, so none was compared.", "Without spin–orbit coupling, the gap in r²SCAN+rVV10 of a halide of Tl or Pb is typically about 10% too narrow.", "With spin–orbit coupling a gap in r²SCAN+rVV10 is usually too narrow, so it needn't be nearer the real one than the gap without."], "structure": {"cell": {"a": 5.352, "b": 25.234, "c": 5.183}, "sites": [["Tl", "2a", 0, 0, 0], ["Tl", "4i", 0, 0.192, 0], ["Ca", "4j", 0, 0.3936, 0.5], ["Cl", "2c", 0.5, 0, 0.5], ["Cl", "4i", 0, 0.3969, 0], ["Cl", "4j", 0, 0.1009, 0.5], ["Cl", "4j", 0, 0.29, 0.5]], "relaxed_in": "r²SCAN+rVV10", "before_relaxation": {"source": "a calculated one from the Alexandria database", "space_group": "Cmmm", "cell": {"a": 5.425, "b": 26.405, "c": 5.287}, "sites": [["Tl", "2a", 0, 0, 0], ["Tl", "4i", 0, 0.1857, 0], ["Ca", "4j", 0, 0.3961, 0.5], ["Cl", "2c", 0.5, 0, 0.5], ["Cl", "4i", 0, 0.3998, 0], ["Cl", "4j", 0, 0.0993, 0.5], ["Cl", "4j", 0, 0.2959, 0.5]]}}, "values": {"formation_energy_eV_per_atom": -1.947, "energy_above_hull_meV_per_atom": 81, "cohesive_energy_eV_per_atom": 3.67, "band_gap_eV": 3.52, "gap_is_direct": false, "least_direct_gap_eV": 3.57, "density_g_per_cm3": 4.47, "volume_Å3_per_atom": 29.16, "magnetic_order": "none", "formation_energy_with_spin_orbit_eV_per_atom": -1.898, "band_gap_with_spin_orbit_eV": 3.18, "least_direct_gap_with_spin_orbit_eV": 3.31, "dimensions_of_bonding": 3, "is_polar": false, "nearest_neighbours_Å": {"Ca–Cl": 2.59, "Tl–Cl": 3.46}, "neighbours": {"Tl1": "12 Cl (4 at 3.63, 4 at 3.72 and 4 at 3.73 Å) [TlCl₁₂ cuboctahedron]", "Tl2": "10 Cl at 3.46 to 3.75 Å", "Ca": "6 Cl (2 at 2.59, 1 at 2.61 and 3 at 2.68 Å) [CaCl₆ octahedron]", "Cl1, Cl2 and Cl3": "2 Ca at 2.59 to 2.68 Å (174 to 180° apart) and 4 Tl at 3.46 to 3.73 Å", "Cl4": "1 Ca at 2.61 Å and 6 Tl (2 at 3.58 and 4 at 3.75 Å)"}, "shortest_distances_of_other_pairs_Å": {"Tl–Tl": 3.97}, "lowest_mixture_of_other_formulas": [{"formula": "TlCaCl3", "space_group": "Cmcm", "share_of_atoms": 0.833, "formation_energy_eV_per_atom": -2.191, "structure_is_from": "the Materials Project"}, {"formula": "TlCl", "space_group": "Pm-3m", "share_of_atoms": 0.167, "formation_energy_eV_per_atom": -1.214, "structure_is_from": "the Materials Project"}], "energy_above_that_mixture_meV_per_atom": 81}, "notes_on_the_results": {"notes": ["Through its 12 Cl, Tl1 shares faces with 6 Tl and 8 Ca, and corners with 12 Tl. Through its 10 Cl, Tl2 shares faces with 7 Tl and 4 Ca, edges with 4 Tl, and corners with 8 Tl and 2 Ca. Through its 6 Cl, Ca shares faces with 8 Tl, and corners with 2 Tl and 5 Ca (Ca–Cl–Ca 174 to 180°).", "The crystal's strongest bonds, judged by their lengths, formed layers before its relaxation, and now form a three-dimensional network. A bond that joins them, Tl–Cl, has shortened from 3.93 to 3.58 Å.", "No moments survive from a start with parallel spins.", "The band gap is indirect, from a point near k = (0.33, 1, 0) to the zone-boundary point k = (0, 1, 0). The least direct gap lies at a point near k = (0.43, 1, 0). Here k is in the reciprocal axes of the conventional cell."], "on_the_method": {"known_error": "On compounds with a large volume per atom in our tests, it missed measured formation enthalpies by 0.06 eV per atom and volumes by 1.7% on average. Its competing phases and elements may have used any of our builds. Put on one zero, their energies agreed within 0.13 meV per atom in nine of ten, but about one magnetic run in fifty ended in another state."}}, "run_times": {"relaxation_and_ground_state": ["The learned potential PET-MAD, first guess at the structure, which DFT may not use (12 atoms): 14 s on 4 vCPUs (AMD EPYC).", "Our DFT code, r²SCAN+rVV10 single point, 2 runs (12 atoms): 15 s (20 k-points) and 27 s (36 k-points, spin-polarised) on 4 vCPUs (Intel Xeon).", "Our DFT code, r²SCAN+rVV10 relaxation, 2 runs (12 atoms): 6 s (100 k-points, 2 steps) and 11 s (36 k-points, 7 steps) on 16 vCPUs (Intel Xeon).", "Our DFT code, r²SCAN+rVV10 single point with band energies, 3 runs (12 atoms, 36 k-points): from 6 s (bands at 48 k-points) to 10 s (bands at 34 k-points) on 16 vCPUs (Intel Xeon), summing to 24 s.", "Our DFT code, r²SCAN+rVV10+SOC single point with band energies, 2 runs (12 atoms, 20 k-points): 16 s (bands at 13 k-points) and 24 s (with a search for the band edges over many further k-points) on 16 vCPUs (Intel Xeon).", "Together these used 25 vCPU-minutes."]}}